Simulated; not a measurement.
{"formula": "TlRuO4Cl", "space_group": "C2/m", "property": "electric field gradients and quadrupole couplings", "method": {"name": "r²SCAN+rVV10", "program": "dft", "known_error": "In our tests on 74 crystals, 83 quadrupole couplings of various elements lay typically 10% from the measured ones, and within 25% four times in five, though small ones can be far off."}, "notes": ["The gradients are for atoms at rest. Vzz is the tensor's principal value of largest size. A coupling is the size of eQVzz/h, for the isotope's tabulated quadrupole moment Q (Stone, IAEA, INDC(NDS)-0833, 2021). A site's number counts its element's sites in the structure's order.", "Spin–orbit coupling is left out, which can move the gradients at and beside Tl. In our tests it moved some heavy elements' by next to nothing, and Bi's in Bi₂Se₃ by over half.", "We haven't compared a gradient at Tl with measurement, so the known error doesn't cover it."], "caution": "The crystal's structure or ground state is in some doubt; see the notes after the results.", "values": {"sites": {"Tl": {"Vzz_1e21_V_per_m2": -26.7, "asymmetry": 0.55}, "Ru": {"Vzz_1e21_V_per_m2": -14.7, "asymmetry": 0.61, "isotope": "101Ru", "quadrupole_coupling_size_MHz": 163, "highest_NQR_line_MHz": 46.1}, "Cl": {"Vzz_1e21_V_per_m2": 13.0, "asymmetry": 0.65, "Vzz_axis": "towards a neighbouring Tl", "isotope": "35Cl", "quadrupole_coupling_size_MHz": 25.6, "highest_NQR_line_MHz": 13.7}, "O1": {"Vzz_1e21_V_per_m2": -7.71, "asymmetry": 0.11, "isotope": "17O", "quadrupole_coupling_size_MHz": 4.77, "highest_NQR_line_MHz": 1.43}, "O2": {"Vzz_1e21_V_per_m2": -7.05, "asymmetry": 0.01, "isotope": "17O", "quadrupole_coupling_size_MHz": 4.36, "highest_NQR_line_MHz": 1.31}, "O3": {"Vzz_1e21_V_per_m2": 8.27, "asymmetry": 0.38, "isotope": "17O", "quadrupole_coupling_size_MHz": 5.12, "highest_NQR_line_MHz": 1.49}}}, "structure": {"cell": {"a": 11.171, "b": 7.229, "c": 6.692, "beta": 102.27}, "sites": [["Tl", "4i", 0.1847, 0, 0.0425], ["Ru", "4i", 0.3633, 0, 0.7088], ["Cl", "4i", 0.0234, 0, 0.2666], ["O", "4i", 0.2985, 0, 0.4567], ["O", "4i", 0.4833, 0, 0.2112], ["O", "8j", 0.2056, 0.3282, 0.1616]], "relaxed_in": "r²SCAN+rVV10", "starting_structure": "a calculated one from the Alexandria database"}, "ground_state": {"method": "r²SCAN+rVV10", "program": "dft", "energy_above_hull_meV_per_atom": 141, "magnetic_order": "none"}, "notes_on_the_results": {"notes": ["By Löwdin's projections, Cl's p orbital along the axis of Vzz holds 1.63 electrons, and the two across it 1.87 each on average. These counts move charge from anions to cations, so they compare only between sites with like neighbours, and to about 0.03 electron. In our tests such counts followed large changes of a gradient, but not always those of about 10%.", "The remaining notes are on the crystal's structure and ground state.", "At its size, the gap in r²SCAN+rVV10 is typically 20 to 40% too narrow, by our tests, and can be under half the real one."]}, "run_times": {"this_property": ["r²SCAN+rVV10 single point with electric field gradients (14 atoms, 160 k-points): 11 s on 16 vCPUs (Intel Xeon).", "r²SCAN+rVV10 single point (14 atoms, 160 k-points): 13 s on 16 vCPUs (Intel Xeon).", "Together these used 6.4 vCPU-minutes."]}}